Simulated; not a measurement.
{"material": "amorphous SiO₂/largely crystalline HfO₂ with an oxide layer of 75% Ag and 25% C", "family": "dipole layers between amorphous silica and largely crystalline hafnia", "design": {"dopant": "C", "codopant": "Ag", "share": 75}, "added_cations_1e14_per_cm2": {"Ag": 5.44, "C": 1.81}, "method": "Learned potentials made this structure. NEP89 quenched the two films, and PET-MAD relaxed them, and then, with every mass set to 25 u, melted the middle of the stack at 5000 K, held it at 3200 K for 4.5 ps, cooled it to 1400 K in 9 ps and then to 100 K, and relaxed it. r²SCAN at 500 eV (PAW, Γ point, dipole correction) then relaxed it for up to 12 steps, towards 0.12 eV/Å. Atoms tagged 0 stayed where the potentials put them, and those tagged 2 moved as one body. The undoped stacks' and crystalline oxides' values were calculated beforehand in the DFT code, with the same PAW files. A threshold shift is the vacuum step of a blank, which is the same stack with a layer of HfO₂, less this stack's. In trials with C alone, no chain of bonds joined the silica to the hafnia in 12 of 16 cells. The shift of such a cell is that of two separate faces with the oxide between them, and not of a bonded gate stack. About half of the carbon was free CO₂.", "check_against_measurements": "This method missed its check: for six elements, differences between mean shifts were 0.32 V off, where 0.25 was allowed and predicting no change gives 0.44. That supports a large change's direction, and not its size. The other quantities are unchecked. No measured shift was compared for Ag. No measured shift was compared for C.", "limits": "There is no silicon channel, gate metal or fixed charge, and the layer was put at the interface by hand. The potentials have no explicit long-range electrostatics. PET-MAD's energies favour large dipoles more than r²SCAN's do, so it probably exaggerates differences between layers. The slab's free faces can set its gap. The melt's height is fixed by an assumed volume for each oxide, which the added thickness mostly repeats.", "note": "This is one small glass. Its step scatters from glass to glass by 0.6 to 1.2 V, depending on the layer, so only the mean of many is a prediction. A state's shares are as the DFT code divides it among the atoms, and another division would give other shares.", "zero_of_the_shifts": "The blank only adds HfO₂ to HfO₂, which should shift nothing, yet its vacuum step lies 0.26 ± 0.05 V from that of the stack with no layer, for an unknown cause. So the zero of these shifts is unsure by about that much, and those from the blank were mostly more negative than the measured ones.", "threshold_shift_of_all_cells_V": {"mean": -0.906, "standard_error": 0.093, "cells": 125, "mean_from_the_stack_with_no_layer": -0.631}, "r2SCAN": {"vacuum_step_hafnia_less_silica_eV": 0.149, "slab_gap_eV": 1.911, "highest_filled_state_shares": {"Si": 0.0, "O": 0.46, "Hf": 0.02, "Ag": 0.52, "C": 0.0}, "lowest_empty_state_shares": {"Si": 0.03, "O": 0.43, "Hf": 0.03, "Ag": 0.5, "C": 0.02}, "threshold_shift_V": -1.553, "largest_force_left_eV_per_angstrom": 0.116, "dopants": {"Ag": {"effective_coordination_number": 2.66, "oxygen_bond_angstrom": 2.256, "share_of_its_oxygens_on_Si": 0.0, "share_of_its_oxygens_on_Hf": 0.86}, "C": {"effective_coordination_number": 2.95, "oxygen_bond_angstrom": 1.285, "share_of_its_oxygens_on_Si": 0.0, "share_of_its_oxygens_on_Hf": 0.67}}, "Si_O_Si_bridges": 48, "oxygens_on_one_Si": 0, "O_O_bonds": 0}, "structure_from_the_learned_potentials": {"cell_angstrom": [10.5, 10.5, 29.0], "elements": "Si O Si O O Si Si O Si O O O O Si O Si O O O O Si O Si O O Si Si Si O O O O Si O O Si O O O Si O O O Si O Si O O O O O O O Si Si O O O O O O O Si Si Si O Si O O Si O O O Hf O O O Hf Hf O Hf O O O O O O O O O O Hf O O O Hf O O O Hf O O O O O Hf O O O Hf O Hf O Hf Hf O Hf O O O O O Hf Hf O Hf Hf O O O Hf O Hf Hf O O Hf O O O Hf O Hf Hf Ag Ag Ag O C O O O Ag O Ag O C O Ag", "tags": "000011000110111111111010000111101010110101001101010011001110000000001100122111212212122122211111112122112221221221221211122211112212211221222111111111111111111", "positions_angstrom": [[4.75, 7.036, 8.664], [2.42, 5.132, 5.919], [0.911, 1.338, 6.184], [9.968, 1.146, 5.414], [8.284, 0.616, 12.046], [7.339, 5.638, 9.319], [4.015, 5.354, 6.296], [6.361, 6.863, 8.874], [9.177, 10.267, 5.847], [10.266, 8.101, 9.938], [5.634, 0.606, 11.893], [8.077, 5.046, 8.017], [1.947, 3.824, 12.519], [4.242, 0.676, 11.048], [6.372, 4.628, 10.171], [0.14, 8.215, 11.522], [3.098, 4.442, 10.274], [9.612, 7.218, 12.358], [4.538, 0.768, 9.455], [2.144, 8.828, 9.31], [1.742, 4.679, 9.41], [4.184, 5.686, 7.905], [2.933, 8.446, 10.669], [8.884, 2.545, 8.129], [4.571, 6.675, 5.508], [6.017, 2.934, 6.271], [1.333, 4.062, 6.512], [6.988, 1.36, 11.428], [1.746, 7.834, 11.665], [7.321, 5.427, 12.527], [3.461, 9.802, 11.381], [9.097, 10.41, 7.488], [0.459, 3.588, 11.844], [2.568, 8.235, 5.527], [3.47, 2.029, 11.489], [8.727, 3.839, 7.156], [10.448, 9.756, 12.046], [7.028, 1.286, 9.8], [7.56, 3.459, 6.067], [8.833, 5.81, 11.934], [10.188, 4.301, 6.519], [6.997, 2.872, 11.996], [1.618, 2.688, 5.677], [0.97, 7.788, 8.88], [1.418, 6.241, 9.111], [9.825, 0.674, 11.516], [4.386, 8.223, 7.604], [0.064, 2.02, 12.051], [6.209, 0.022, 7.523], [9.83, 0.724, 9.912], [0.701, 8.116, 7.345], [10.209, 9.089, 5.327], [0.552, 3.972, 10.271], [3.353, 3.648, 11.667], [6.171, 10.5, 5.893], [0.667, 1.459, 7.783], [8.56, 5.983, 10.346], [4.76, 4.248, 12.262], [4.104, 7.42, 10.146], [5.818, 1.536, 5.432], [7.659, 10.104, 5.317], [1.819, 3.884, 8.034], [4.148, 8.184, 5.982], [5.887, 1.155, 8.633], [1.2, 8.951, 6.041], [4.926, 4.071, 5.879], [9.696, 1.158, 8.373], [5.078, 9.391, 5.392], [9.814, 4.595, 12.419], [6.322, 4.328, 11.769], [1.77, 10.483, 6.053], [5.759, 2.565, 7.842], [1.445, 7.785, 20.022], [4.304, 2.52, 23.258], [0.304, 9.524, 21.67], [3.77, 2.802, 18.399], [6.748, 2.306, 17.926], [5.328, 9.49, 19.529], [6.97, 7.77, 22.156], [8.294, 7.648, 15.968], [4.306, 6.019, 23.257], [3.161, 0.771, 23.68], [1.472, 0.758, 20.024], [5.603, 7.769, 23.628], [1.174, 2.401, 18.042], [0.306, 6.022, 21.67], [5.554, 9.523, 21.672], [6.191, 4.289, 19.963], [0.351, 4.27, 23.625], [8.08, 2.52, 21.867], [8.082, 6.021, 21.865], [0.977, 2.306, 16.066], [4.175, 7.814, 19.804], [6.388, 6.541, 17.819], [1.254, 6.137, 18.018], [2.696, 7.749, 18.385], [9.408, 4.156, 19.706], [6.757, 0.699, 19.964], [8.41, 4.271, 23.678], [10.395, 5.981, 19.534], [5.551, 2.522, 21.671], [3.162, 7.772, 23.679], [2.431, 1.06, 16.254], [9.398, 0.913, 19.553], [0.301, 2.52, 21.667], [9.556, 2.52, 23.254], [3.16, 4.271, 23.683], [9.188, 9.52, 17.93], [5.602, 4.27, 23.627], [9.558, 9.52, 23.258], [3.91, 9.501, 17.96], [9.555, 6.02, 23.255], [0.354, 0.772, 23.627], [5.475, 2.428, 19.474], [1.719, 4.271, 22.154], [2.832, 9.522, 21.868], [0.033, 9.506, 19.514], [5.554, 6.02, 21.67], [6.624, 9.564, 17.909], [6.749, 7.838, 19.992], [1.509, 4.254, 19.928], [8.412, 0.773, 23.682], [4.306, 9.521, 23.257], [6.969, 0.771, 22.157], [9.419, 7.778, 19.731], [7.906, 0.646, 18.178], [5.461, 6.174, 19.496], [4.24, 0.729, 19.752], [2.829, 2.522, 21.869], [2.833, 6.02, 21.868], [2.435, 4.349, 18.054], [5.602, 0.772, 23.629], [1.718, 0.77, 22.153], [8.039, 7.748, 18.097], [4.349, 6.09, 15.353], [8.081, 9.521, 21.874], [1.721, 7.771, 22.154], [9.917, 1.436, 14.764], [8.412, 7.768, 23.682], [0.353, 7.772, 23.626], [6.968, 4.271, 22.154], [1.771, 4.038, 16.132], [2.733, 0.7, 18.382], [0.012, 2.577, 19.699], [10.47, 7.039, 16.262], [7.776, 4.272, 17.77], [6.531, 6.533, 15.345], [8.035, 0.604, 15.743], [3.755, 7.187, 15.397], [3.771, 5.761, 18.437], [9.417, 1.918, 16.847], [2.768, 7.432, 16.209], [8.491, 9.082, 14.398], [4.146, 8.179, 14.6], [3.098, 9.919, 15.183], [9.072, 6.012, 17.964], [9.076, 1.303, 15.725], [1.445, 9.5, 18.095], [5.716, 9.147, 15.947]]}, "structure_after_r2SCAN": {"cell_angstrom": [10.5, 10.5, 29.0], "elements": "Si O Si O O Si Si O Si O O O O Si O Si O O O O Si O Si O O Si Si Si O O O O Si O O Si O O O Si O O O Si O Si O O O O O O O Si Si O O O O O O O Si Si Si O Si O O Si O O O Hf O O O Hf Hf O Hf O O O O O O O O O O Hf O O O Hf O O O Hf O O O O O Hf O O O Hf O Hf O Hf Hf O Hf O O O O O Hf Hf O Hf Hf O O O Hf O Hf Hf O O Hf O O O Hf O Hf Hf Ag Ag Ag O C O O O Ag O Ag O C O Ag", "tags": "000011000110111111111010000111101010110101001101010011001110000000001100122111212212122122211111112122112221221221221211122211112212211221222111111111111111111", "positions_angstrom": [[4.75, 7.036, 8.664], [2.42, 5.132, 5.919], [0.911, 1.338, 6.184], [9.968, 1.146, 5.414], [8.297, 0.611, 12.009], [7.335, 5.632, 9.324], [4.015, 5.354, 6.296], [6.361, 6.863, 8.874], [9.177, 10.267, 5.847], [10.265, 8.083, 9.929], [5.641, 0.596, 11.869], [8.077, 5.046, 8.017], [1.936, 3.822, 12.49], [4.242, 0.677, 11.041], [6.361, 4.626, 10.163], [0.141, 8.2, 11.519], [3.102, 4.439, 10.265], [9.638, 7.182, 12.335], [4.536, 0.774, 9.443], [2.144, 8.826, 9.307], [1.754, 4.695, 9.403], [4.184, 5.686, 7.905], [2.932, 8.442, 10.672], [8.884, 2.545, 8.129], [4.571, 6.675, 5.508], [6.017, 2.934, 6.271], [1.333, 4.062, 6.512], [6.995, 1.351, 11.413], [1.745, 7.811, 11.643], [7.318, 5.416, 12.514], [3.452, 9.81, 11.355], [9.097, 10.41, 7.488], [0.458, 3.59, 11.805], [2.568, 8.235, 5.527], [3.475, 2.033, 11.474], [8.727, 3.839, 7.156], [10.482, 9.752, 12.007], [7.034, 1.282, 9.782], [7.56, 3.459, 6.067], [8.832, 5.796, 11.934], [10.188, 4.301, 6.519], [6.998, 2.865, 11.964], [1.618, 2.688, 5.677], [0.97, 7.788, 8.88], [1.448, 6.248, 9.069], [9.84, 0.658, 11.493], [4.386, 8.223, 7.604], [0.119, 2.009, 11.935], [6.209, 0.022, 7.523], [9.82, 0.685, 9.886], [0.701, 8.116, 7.345], [10.209, 9.089, 5.327], [0.539, 4.03, 10.249], [3.354, 3.648, 11.665], [6.171, 10.5, 5.893], [0.667, 1.459, 7.783], [8.551, 5.974, 10.344], [4.761, 4.242, 12.252], [4.101, 7.416, 10.134], [5.818, 1.536, 5.432], [7.659, 10.104, 5.317], [1.819, 3.884, 8.034], [4.148, 8.184, 5.982], [5.887, 1.155, 8.633], [1.2, 8.951, 6.041], [4.926, 4.071, 5.879], [9.696, 1.158, 8.373], [5.078, 9.391, 5.392], [9.795, 4.558, 12.401], [6.319, 4.32, 11.764], [1.77, 10.483, 6.053], [5.759, 2.565, 7.842], [1.262, 7.977, 19.57], [4.118, 2.715, 22.81], [0.118, 9.718, 21.221], [3.604, 3.001, 17.951], [6.542, 2.488, 17.473], [5.152, 9.676, 19.082], [6.784, 7.965, 21.707], [8.197, 7.698, 15.53], [4.121, 6.213, 22.809], [2.975, 0.965, 23.232], [1.299, 0.949, 19.574], [5.417, 7.963, 23.179], [1.032, 2.582, 17.605], [0.12, 6.217, 21.221], [5.369, 9.717, 21.223], [6.016, 4.49, 19.495], [0.165, 4.464, 23.176], [7.894, 2.715, 21.418], [7.897, 6.215, 21.416], [0.815, 2.503, 15.645], [3.989, 8.015, 19.351], [6.147, 6.828, 17.353], [1.055, 6.307, 17.583], [2.51, 7.932, 17.94], [9.235, 4.332, 19.278], [6.576, 0.899, 19.521], [8.225, 4.465, 23.229], [10.2, 6.165, 19.101], [5.366, 2.716, 21.223], [2.976, 7.966, 23.231], [2.26, 1.237, 15.78], [9.223, 1.102, 19.125], [0.115, 2.714, 21.218], [9.37, 2.714, 22.806], [2.974, 4.466, 23.234], [9.007, 9.73, 17.457], [5.416, 4.464, 23.179], [9.373, 9.714, 22.81], [3.739, 9.685, 17.491], [9.369, 6.214, 22.806], [0.168, 0.966, 23.178], [5.291, 2.63, 19.026], [1.533, 4.465, 21.705], [2.646, 9.716, 21.419], [-0.144, 9.709, 19.058], [5.369, 6.214, 21.222], [6.455, 9.768, 17.462], [6.574, 8.031, 19.547], [1.333, 4.434, 19.486], [8.227, 0.967, 23.234], [4.12, 9.715, 22.808], [6.783, 0.965, 21.708], [9.247, 7.985, 19.269], [7.722, 0.855, 17.758], [5.279, 6.375, 19.043], [4.062, 0.914, 19.292], [2.644, 2.716, 21.42], [2.647, 6.214, 21.419], [2.26, 4.539, 17.621], [5.416, 0.967, 23.18], [1.533, 0.964, 21.704], [7.872, 7.946, 17.655], [4.131, 6.222, 14.916], [7.895, 9.715, 21.425], [1.535, 7.965, 21.705], [9.687, 1.801, 14.362], [8.226, 7.962, 23.233], [0.167, 7.966, 23.177], [6.782, 4.465, 21.705], [1.59, 4.234, 15.694], [2.562, 0.892, 17.933], [-0.161, 2.765, 19.256], [10.323, 6.972, 15.699], [7.552, 4.455, 17.252], [6.343, 6.627, 14.936], [7.779, 0.985, 15.293], [3.531, 7.318, 14.939], [3.586, 5.941, 18.019], [9.241, 2.133, 16.476], [2.562, 7.58, 15.776], [7.945, 9.408, 14.39], [3.872, 8.289, 14.103], [2.836, 10.055, 14.703], [8.836, 6.182, 17.581], [8.855, 1.632, 15.325], [1.274, 9.695, 17.648], [5.38, 9.272, 15.584]]}, "run_times": ["melt and quench of 2 cells with the learned potential PET-MAD, 64 runs (159 atoms): 2,135 to 7,452 s each on 4 vCPUs (AMD EPYC, Intel Xeon).", "r²SCAN relaxation, 126 runs (159 atoms): 114 to 886 s each on 16 vCPUs (AMD EPYC, Intel Xeon).", "HSE06 single point, 4 runs (159 atoms): 567 to 666 s each on 16 vCPUs (AMD EPYC, Intel Xeon)."]}